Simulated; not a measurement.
{"material": "amorphous SiO₂/largely crystalline HfO₂ with an oxide layer of 50% Ca and 50% V", "family": "dipole layers between amorphous silica and largely crystalline hafnia", "design": {"dopant": "V", "codopant": "Ca", "share": 50}, "added_cations_1e14_per_cm2": {"Ca": 3.63, "V": 3.63}, "method": "Learned potentials made this structure. NEP89 quenched the two films, and PET-MAD relaxed them, and then, with every mass set to 25 u, melted the middle of the stack at 5000 K, held it at 3200 K for 4.5 ps, cooled it to 1400 K in 9 ps and then to 100 K, and relaxed it. r²SCAN at 500 eV (PAW, Γ point, dipole correction) then relaxed it for up to 12 steps, towards 0.12 eV/Å. Atoms tagged 0 stayed where the potentials put them, and those tagged 2 moved as one body. The undoped stacks' and crystalline oxides' values were calculated beforehand in the DFT code, with the same PAW files. A threshold shift is the vacuum step of a blank, which is the same stack with a layer of HfO₂, less this stack's.", "check_against_measurements": "This method missed its check: for six elements, differences between mean shifts were 0.32 V off, where 0.25 was allowed and predicting no change gives 0.44. That supports a large change's direction, and not its size. The other quantities are unchecked. No measured shift was compared for Ca. No measured shift was compared for V.", "limits": "There is no silicon channel, gate metal or fixed charge, and the layer was put at the interface by hand. The potentials have no explicit long-range electrostatics. PET-MAD's energies favour large dipoles more than r²SCAN's do, so it probably exaggerates differences between layers. The slab's free faces can set its gap. The melt's height is fixed by an assumed volume for each oxide, which the added thickness mostly repeats.", "note": "This is one small glass. Its step scatters from glass to glass by 0.6 to 1.2 V, depending on the layer, so only the mean of many is a prediction. A state's shares are as the DFT code divides it among the atoms, and another division would give other shares.", "zero_of_the_shifts": "The blank only adds HfO₂ to HfO₂, which should shift nothing, yet its vacuum step lies 0.26 ± 0.05 V from that of the stack with no layer, for an unknown cause. So the zero of these shifts is unsure by about that much, and those from the blank were mostly more negative than the measured ones.", "threshold_shift_of_all_cells_V": {"mean": -0.454, "standard_error": 0.074, "cells": 126, "mean_from_the_stack_with_no_layer": -0.197}, "r2SCAN": {"vacuum_step_hafnia_less_silica_eV": -0.864, "slab_gap_eV": 1.705, "highest_filled_state_shares": {"Si": 0.04, "O": 0.94, "Hf": 0.0, "Ca": 0.01, "V": 0.01}, "lowest_empty_state_shares": {"Si": 0.01, "O": 0.26, "Hf": 0.01, "Ca": 0.0, "V": 0.71}, "threshold_shift_V": -1.049, "largest_force_left_eV_per_angstrom": 0.083, "dopants": {"Ca": {"effective_coordination_number": 5.32, "oxygen_bond_angstrom": 2.371, "share_of_its_oxygens_on_Si": 0.37, "share_of_its_oxygens_on_Hf": 0.47}, "V": {"effective_coordination_number": 3.98, "oxygen_bond_angstrom": 1.734, "share_of_its_oxygens_on_Si": 0.25, "share_of_its_oxygens_on_Hf": 0.44}}, "Si_O_Si_bridges": 44, "oxygens_on_one_Si": 8, "O_O_bonds": 0}, "structure_from_the_learned_potentials": {"cell_angstrom": [10.5, 10.5, 29.0], "elements": "Si Si O O O O Si Si O Si Si Si O O Si O O O O O Si Si Si O Si Si O O Si Si O Si O O O O O Si Si O O O O O O O O O O O Si O Si O O O Si O O O Si O O O O O O O O Si Si O O O O O O O O Hf Hf O Hf Hf O O Hf O O Hf Hf O O O Hf O O O O O O O Hf O O Hf Hf Hf Hf O O Hf Hf O O O Hf Hf O O O O O O Hf O O Hf Hf O O O O Hf O O Hf O O O Hf O Hf O Ca O O O O O O Ca V O V O O O O V Ca O Ca O O V", "tags": "0101000101110111110101010110000011101111000110111011010110100001100110101222221122222221122112121212111111122221122122211121221212122111112211111111111111111111111111", "positions_angstrom": [[0.085, 1.847, 6.209], [1.117, 8.219, 9.26], [5.733, 1.923, 8.871], [1.522, 2.951, 11.611], [9.48, 2.924, 5.577], [9.494, 8.159, 6.149], [8.336, 3.964, 6.204], [1.893, 10.284, 11.572], [6.788, 7.422, 5.919], [3.018, 2.511, 11.162], [6.776, 1.325, 9.924], [3.263, 0.063, 14.36], [6.843, 3.628, 5.63], [6.174, 1.548, 11.428], [4.895, 7.573, 11.2], [8.126, 6.462, 13.266], [5.992, 6.393, 11.504], [0.054, 6.18, 14.633], [8.656, 5.58, 6.1], [7.26, 4.264, 12.114], [0.212, 9.227, 6.5], [10.499, 3.593, 11.435], [4.4, 2.756, 8.476], [8.46, 6.142, 16.137], [8.275, 7.118, 6.581], [8.783, 7.163, 9.682], [1.625, 9.033, 10.578], [4.267, 8.167, 5.137], [3.259, 9.254, 5.888], [3.869, 7.798, 8.256], [1.657, 8.867, 5.776], [5.261, 3.991, 5.891], [6.767, 2.389, 13.7], [5.771, 8.876, 11.762], [10.471, 9.654, 16.368], [4.216, 2.88, 5.266], [2.495, 9.912, 13.052], [5.412, 1.917, 12.835], [7.448, 5.849, 11.873], [3.543, 3.196, 9.778], [1.594, 2.156, 5.66], [10.28, 0.24, 6.013], [2.362, 7.375, 8.684], [4.802, 7.871, 9.568], [2.876, 0.89, 10.918], [8.092, 7.309, 8.201], [8.276, 1.815, 9.537], [4.142, 2.821, 12.304], [9.385, 2.723, 12.425], [3.715, 9.208, 7.458], [8.021, 3.322, 13.156], [8.267, 8.316, 10.674], [5.203, 6.975, 5.816], [8.348, 5.851, 10.502], [8.313, 3.641, 7.785], [8.055, 10.193, 12.332], [7.179, 9.388, 11.182], [0.012, 2.103, 7.81], [10.415, 7.206, 9.659], [4.516, 6.73, 7.256], [3.172, 1.799, 5.937], [5.078, 5.465, 5.191], [3.427, 1.845, 7.548], [0.104, 4.976, 12.184], [10.1, 3.533, 9.872], [3.462, 0.288, 5.38], [4.916, 3.97, 7.503], [4.595, 0.859, 13.81], [6.882, 10.23, 9.832], [9.313, 2.744, 8.678], [8.958, 5.932, 14.609], [0.502, 9.185, 8.118], [0.295, 0.839, 18.059], [4.317, 4.262, 22.05], [1.841, 2.507, 23.808], [4.65, 6.012, 23.862], [9.899, 2.504, 23.862], [1.841, 6.009, 23.808], [9.886, 0.648, 14.402], [9.364, 6.03, 18.356], [3.207, 9.508, 22.335], [7.09, 9.51, 23.806], [5.795, 7.758, 23.436], [0.543, 4.254, 23.437], [4.317, 0.76, 22.051], [1.789, 7.759, 21.849], [0.542, 7.755, 23.436], [5.087, 6.412, 16.564], [8.29, 0.737, 18.206], [0.545, 0.755, 23.437], [8.458, 9.508, 22.334], [10.287, 8.725, 13.216], [5.505, 8.806, 17.217], [9.569, 0.756, 22.05], [4.215, 2.477, 18.727], [7.04, 7.755, 21.849], [3.038, 7.828, 18.157], [1.841, 9.507, 23.808], [8.216, 7.862, 18.283], [7.091, 6.01, 23.809], [0.05, 4.326, 18.159], [2.928, 9.531, 20.169], [6.754, 4.301, 19.684], [8.035, 4.212, 18.12], [5.68, 2.564, 20.117], [1.596, 7.722, 19.679], [1.411, 4.311, 19.763], [3.206, 6.011, 22.335], [5.792, 0.758, 23.437], [4.649, 9.508, 23.861], [7.087, 2.507, 23.806], [4.214, 9.687, 18.437], [9.519, 9.508, 18.383], [9.9, 6.006, 23.859], [1.79, 4.258, 21.852], [2.861, 4.045, 18.418], [8.456, 2.505, 22.336], [8.457, 6.006, 22.334], [4.647, 2.511, 23.863], [0.415, 9.474, 19.824], [2.925, 2.383, 20.287], [0.242, 7.61, 18.003], [9.567, 4.254, 22.051], [8.201, 2.535, 20.114], [3.207, 2.51, 22.334], [7.039, 0.757, 21.85], [0.388, 2.501, 19.936], [5.792, 4.259, 23.438], [9.516, 2.526, 18.422], [7.037, 4.259, 21.852], [8.158, 5.973, 20.12], [1.79, 0.76, 21.85], [9.568, 7.757, 22.047], [6.873, 7.814, 19.759], [6.13, 8.198, 14.691], [2.895, 6.016, 20.1], [6.885, 0.785, 19.697], [5.655, 6.214, 19.457], [4.318, 7.76, 22.048], [9.899, 9.505, 23.861], [1.577, 0.752, 19.728], [0.332, 6.066, 19.938], [3.953, 5.804, 18.189], [8.215, 9.568, 20.188], [0.559, 3.887, 14.417], [2.444, 4.86, 13.869], [5.448, 0.908, 18.224], [3.522, 7.183, 14.672], [10.226, 2.333, 16.238], [2.602, 5.562, 16.51], [4.831, 4.376, 14.954], [6.644, 4.713, 16.229], [0.395, 0.776, 15.901], [0.38, 0.384, 11.806], [9.714, 10.2, 12.938], [5.663, 9.448, 19.851], [5.34, 4.106, 18.088], [2.948, 0.824, 18.222], [3.616, 9.527, 15.537], [4.948, 8.049, 15.714], [1.454, 7.615, 16.054], [2.002, 0.96, 15.128], [1.558, 6.663, 12.625], [8.6, 4.215, 14.437], [3.481, 7.259, 11.784], [3.535, 5.436, 15.016]]}, "structure_after_r2SCAN": {"cell_angstrom": [10.5, 10.5, 29.0], "elements": "Si Si O O O O Si Si O Si Si Si O O Si O O O O O Si Si Si O Si Si O O Si Si O Si O O O O O Si Si O O O O O O O O O O O Si O Si O O O Si O O O Si O O O O O O O O Si Si O O O O O O O O Hf Hf O Hf Hf O O Hf O O Hf Hf O O O Hf O O O O O O O Hf O O Hf Hf Hf Hf O O Hf Hf O O O Hf Hf O O O O O O Hf O O Hf Hf O O O O Hf O O Hf O O O Hf O Hf O Ca O O O O O O Ca V O V O O O O V Ca O Ca O O V", "tags": "0101000101110111110101010110000011101111000110111011010110100001100110101222221122222221122112121212111111122221122122211121221212122111112211111111111111111111111111", "positions_angstrom": [[0.085, 1.847, 6.209], [1.13, 8.231, 9.241], [5.733, 1.923, 8.871], [1.541, 2.928, 11.576], [9.48, 2.924, 5.577], [9.494, 8.159, 6.149], [8.336, 3.964, 6.204], [1.961, 10.284, 11.521], [6.788, 7.422, 5.919], [3.031, 2.51, 11.121], [6.789, 1.289, 9.886], [3.347, 0.103, 14.262], [6.843, 3.628, 5.63], [6.228, 1.534, 11.399], [4.874, 7.505, 11.121], [8.055, 6.431, 13.012], [5.933, 6.27, 11.318], [0.002, 6.292, 14.379], [8.656, 5.58, 6.1], [7.279, 4.152, 11.922], [0.212, 9.227, 6.5], [10.498, 3.504, 11.418], [4.4, 2.756, 8.476], [8.339, 6.151, 15.778], [8.275, 7.118, 6.581], [8.795, 7.141, 9.65], [1.67, 9.006, 10.56], [4.267, 8.167, 5.137], [3.259, 9.254, 5.888], [3.869, 7.798, 8.256], [1.657, 8.867, 5.776], [5.261, 3.991, 5.891], [6.788, 2.442, 13.664], [5.776, 8.764, 11.74], [10.614, 9.68, 15.963], [4.216, 2.88, 5.266], [2.603, 9.88, 12.977], [5.46, 1.942, 12.771], [7.392, 5.736, 11.669], [3.543, 3.231, 9.758], [1.594, 2.156, 5.66], [10.28, 0.24, 6.013], [2.362, 7.375, 8.684], [4.828, 7.908, 9.524], [2.932, 0.886, 10.85], [8.092, 7.309, 8.201], [8.29, 1.758, 9.489], [4.162, 2.797, 12.253], [9.359, 2.577, 12.266], [3.715, 9.208, 7.458], [8.074, 3.266, 13.0], [8.259, 8.271, 10.643], [5.203, 6.975, 5.816], [8.337, 5.779, 10.341], [8.313, 3.641, 7.785], [8.037, 10.181, 12.227], [7.15, 9.333, 11.131], [0.012, 2.103, 7.81], [10.442, 7.21, 9.705], [4.516, 6.73, 7.256], [3.172, 1.799, 5.937], [5.078, 5.465, 5.191], [3.427, 1.845, 7.548], [-0.011, 4.907, 12.128], [10.118, 3.52, 9.846], [3.462, 0.288, 5.38], [4.916, 3.97, 7.503], [4.695, 0.861, 13.748], [6.834, 10.187, 9.793], [9.313, 2.744, 8.678], [8.936, 5.918, 14.3], [0.502, 9.185, 8.118], [0.065, 0.893, 17.527], [4.076, 4.308, 21.422], [1.599, 2.553, 23.18], [4.408, 6.058, 23.234], [9.658, 2.55, 23.234], [1.6, 6.055, 23.18], [9.835, 0.638, 14.17], [9.149, 6.086, 17.795], [2.965, 9.554, 21.707], [6.848, 9.556, 23.178], [5.553, 7.804, 22.808], [0.302, 4.3, 22.809], [4.076, 0.806, 21.423], [1.548, 7.805, 21.221], [0.301, 7.801, 22.808], [5.103, 6.359, 16.056], [8.094, 0.794, 17.588], [0.304, 0.801, 22.809], [8.216, 9.554, 21.706], [10.328, 8.721, 13.029], [5.497, 8.537, 17.177], [9.328, 0.802, 21.422], [4.003, 2.495, 18.11], [6.798, 7.801, 21.221], [2.84, 7.8, 17.54], [1.599, 9.553, 23.18], [8.058, 7.919, 17.711], [6.85, 6.056, 23.181], [-0.126, 4.401, 17.52], [2.694, 9.564, 19.525], [6.536, 4.335, 19.091], [7.842, 4.182, 17.55], [5.442, 2.587, 19.498], [1.372, 7.738, 19.073], [1.202, 4.353, 19.149], [2.965, 6.057, 21.707], [5.551, 0.804, 22.809], [4.407, 9.554, 23.233], [6.846, 2.553, 23.178], [3.989, 9.723, 17.872], [9.312, 9.536, 17.811], [9.659, 6.052, 23.231], [1.548, 4.304, 21.224], [2.648, 4.08, 17.775], [8.215, 2.551, 21.708], [8.216, 6.052, 21.706], [4.405, 2.557, 23.235], [0.193, 9.506, 19.24], [2.689, 2.449, 19.656], [0.066, 7.611, 17.434], [9.326, 4.3, 21.423], [7.97, 2.567, 19.524], [2.966, 2.556, 21.706], [6.798, 0.803, 21.222], [0.155, 2.569, 19.342], [5.55, 4.305, 22.81], [9.286, 2.599, 17.855], [6.796, 4.305, 21.224], [7.908, 6.008, 19.494], [1.548, 0.806, 21.222], [9.327, 7.803, 21.419], [6.558, 7.922, 19.044], [6.298, 8.326, 14.568], [2.684, 6.032, 19.474], [6.659, 0.82, 19.083], [5.423, 6.19, 18.891], [4.077, 7.806, 21.42], [9.658, 9.551, 23.233], [1.354, 0.803, 19.15], [0.126, 6.092, 19.388], [3.785, 5.793, 17.621], [7.968, 9.62, 19.546], [0.873, 4.216, 14.628], [2.471, 5.111, 13.265], [5.221, 0.908, 17.592], [3.655, 7.469, 14.304], [10.296, 2.425, 15.788], [2.6, 5.527, 15.781], [4.926, 4.647, 14.142], [6.568, 4.58, 15.653], [0.466, 0.846, 15.591], [0.45, 0.395, 11.683], [9.724, 10.198, 12.747], [5.393, 9.596, 19.396], [5.141, 4.096, 17.449], [2.694, 0.869, 17.628], [3.755, 9.649, 15.523], [5.043, 8.039, 15.465], [1.398, 7.731, 15.569], [2.094, 1.068, 14.849], [1.293, 6.714, 12.114], [8.65, 4.219, 14.216], [3.442, 7.182, 11.646], [3.626, 5.678, 14.322]]}, "run_times": ["melt and quench of 2 cells with the learned potential PET-MAD, 64 runs (166 atoms): 2,355 to 5,177 s each on 4 vCPUs (AMD EPYC, Intel Xeon).", "r²SCAN relaxation, 128 runs (166 atoms): 123 to 894 s each on 16 vCPUs (AMD EPYC, Intel Xeon).", "HSE06 single point, 4 runs (166 atoms): 862 to 1,132 s each on 16 vCPUs (Intel Xeon)."]}